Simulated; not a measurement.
{"material": "amorphous Ga₀.₅Hf₀.₅O₁.₅N₀.₁₇ on GaN", "family": "amorphous insulators on GaN and silicon carbide", "design": {"channel": "GaN", "host": "Hf", "guest": "Ga", "share": 0.5, "nitrogen": 0.1}, "what": "one periodic stack of amorphous Ga₀.₅Hf₀.₅O₁.₅N₀.₁₇ and GaN(0001), with two interfaces", "formula": "Ga142Hf22H18N128O74", "method": "Quenched from the melt with the learned potential PET-MAD, and partly relaxed in r²SCAN with the channel's inner planes held. The barriers use this stack's line-up, HSE06 edges for the channel, and dielectric-dependent PBE0 edges for the vibrating glass. The channel is two mirrored halves, whose backs are capped with hydrogen and face each other across a gap.", "check_against_measurements": {"summary": "Barriers for holes were compared with 18 photoemission values from three groups, mostly of simple oxides on GaN. A change of insulator within one group's values was 0.63 eV off, against 1.03 eV for predicting no change, but among the metal oxides alone it was hardly better than predicting no change. Barriers for electrons failed the same check (1.6 eV off, no better than no change), and oxynitrides, the interface's own dipole and the other properties are unchecked.", "properties": {"barrier for holes": {"bar": "missed, with an error in a change of 0.63 eV, where 0.5 was allowed and predicting no change gives 1.03", "least_change_taken_as_resolved": "0.65 eV"}}, "failed": {"barrier for electrons": "an error in a change of 1.63 eV, against a bar of 0.50 and 1.60 for predicting no change"}}, "known_limit": "Against 12 measured cases on GaN and SiC, ten of this method's conduction edges were within about 0.8 eV, as often high as low. MgO's was about 3 eV too low, and that of an oxide of Al and Ti 1.5 eV too high. So a change in the barrier for electrons between insulators was no better than predicting none.", "caveats": ["By our own rule, a cell is partly crystallised if its cations' strongest Bragg peak is over half a perfect crystal's. Glassy ones have 0.15 to 0.4 of it, and some lie between.", "The hybrid's gaps of these glasses can miss those of real films by about 2 eV either way. Silica's is 9.9 eV against a measured 8.9 (Afanas'ev and Stesmans, 2000), and MgO's barriers on GaN are 2.3 eV for holes and 0.1 for electrons, against a measured 1.2 and 2.8 (Supardan and colleagues, 2019)."], "against_photoemission": "This very pair wasn't compared. In the check's Ga₂O₃ on GaN, the insulator's conduction edge over the channel's valence edge is 0.38 eV below one group's measured value, and the barrier for holes is within 0.1 eV of one group's measured value. In the check's HfO₂ on GaN, the barrier for holes is 0.31 eV above the median of 2 series of measurements (whose values span 1.3 eV). Nitrogen moves the valence edge, and this design may miss by another amount.", "quench_ps": 13.8, "partly_crystallised": false, "strongest_bragg_peak_of_the_cations": 0.257, "barriers_ev": {"electrons": 1.228, "holes": 0.658}, "r2scan_gap_at_one_k_point_ev": 1.959, "largest_force_left_ev_angstrom": 0.048, "structure_from_learned_potential": {"lattice_angstrom": [[9.567, 5.524, 0.0], [-9.567, 5.524, 0.0], [0.0, 0.0, 45.66]], "sites_fractional": [["Ga", 0.9969, 0.4969, 0.6154], ["Ga", 0.1627, 0.8285, 0.6147], ["Ga", 0.9955, 0.9974, 0.6134], ["Ga", 0.1664, 0.3317, 0.6156], ["Ga", 0.3296, 0.6609, 0.6144], ["Ga", 0.3279, 0.1607, 0.6111], ["Ga", 0.4992, 0.4946, 0.614], ["Ga", 0.6595, 0.823, 0.6143], ["Ga", 0.4961, 0.9928, 0.616], ["Ga", 0.665, 0.3279, 0.6117], ["Ga", 0.8303, 0.664, 0.6157], ["Ga", 0.8284, 0.1622, 0.6127], ["N", 0.1627, 0.6619, 0.6007], ["N", 0.3298, 0.9931, 0.6005], ["N", 0.1609, 0.1642, 0.5998], ["N", 0.3317, 0.4954, 0.6004], ["N", 0.4956, 0.8261, 0.6005], ["N", 0.4982, 0.3278, 0.5992], ["N", 0.6652, 0.661, 0.5998], ["N", 0.8272, 0.9941, 0.6005], ["N", 0.6613, 0.1595, 0.5995], ["N", 0.8323, 0.4986, 0.6008], ["N", 0.9971, 0.831, 0.6007], ["N", 0.9989, 0.3311, 0.6013], ["Ga", 0.1662, 0.666, 0.5578], ["Ga", 0.3333, 0.9985, 0.5577], ["Ga", 0.1655, 0.1669, 0.5572], ["Ga", 0.3332, 0.4994, 0.5578], ["Ga", 0.4995, 0.8324, 0.5579], ["Ga", 0.5, 0.3333, 0.5569], ["Ga", 0.6669, 0.6661, 0.5576], ["Ga", 0.8324, 0.9989, 0.5575], ["Ga", 0.6654, 0.1651, 0.5572], ["Ga", 0.8339, 0.5007, 0.5578], ["Ga", 0.9996, 0.8328, 0.5578], ["Ga", 0.0006, 0.3336, 0.558], ["N", 0.0, 0.5, 0.5436], ["N", 0.1667, 0.8333, 0.5436], ["N", 0.0, 0.0, 0.5436], ["N", 0.1667, 0.3333, 0.5436], ["N", 0.3333, 0.6667, 0.5436], ["N", 0.3333, 0.1667, 0.5436], ["N", 0.5, 0.5, 0.5436], ["N", 0.6667, 0.8333, 0.5436], ["N", 0.5, 0.0, 0.5436], ["N", 0.6667, 0.3333, 0.5436], ["N", 0.8333, 0.6667, 0.5436], ["N", 0.8333, 0.1667, 0.5436], ["Ga", 0.0, 0.5, 0.5007], ["Ga", 0.1667, 0.8333, 0.5007], ["Ga", 0.0, 0.0, 0.5007], ["Ga", 0.1667, 0.3333, 0.5007], ["Ga", 0.3333, 0.6667, 0.5007], ["Ga", 0.3333, 0.1667, 0.5007], ["Ga", 0.5, 0.5, 0.5007], ["Ga", 0.6667, 0.8333, 0.5007], ["Ga", 0.5, 0.0, 0.5007], ["Ga", 0.6667, 0.3333, 0.5007], ["Ga", 0.8333, 0.6667, 0.5007], ["Ga", 0.8333, 0.1667, 0.5007], ["N", 0.1667, 0.6667, 0.4867], ["N", 0.3333, 1.0, 0.4867], ["N", 0.1667, 0.1667, 0.4867], ["N", 0.3333, 0.5, 0.4867], ["N", 0.5, 0.8333, 0.4867], ["N", 0.5, 0.3333, 0.4867], ["N", 0.6667, 0.6667, 0.4867], ["N", 0.8333, 1.0, 0.4867], ["N", 0.6667, 0.1667, 0.4867], ["N", 0.8333, 0.5, 0.4867], ["N", 0.0, 0.8333, 0.4867], ["N", 1.0, 0.3333, 0.4867], ["Ga", 0.1667, 0.6667, 0.4438], ["Ga", 0.3333, 1.0, 0.4438], ["Ga", 0.1667, 0.1667, 0.4438], ["Ga", 0.3333, 0.5, 0.4438], ["Ga", 0.5, 0.8333, 0.4438], ["Ga", 0.5, 0.3333, 0.4438], ["Ga", 0.6667, 0.6667, 0.4438], ["Ga", 0.8333, 1.0, 0.4438], ["Ga", 0.6667, 0.1667, 0.4438], ["Ga", 0.8333, 0.5, 0.4438], ["Ga", 0.0, 0.8333, 0.4438], ["Ga", 1.0, 0.3333, 0.4438], ["N", 0.0, 0.5, 0.4298], ["N", 0.1667, 0.8333, 0.4298], ["N", 0.0, 0.0, 0.4298], ["N", 0.1667, 0.3333, 0.4298], ["N", 0.3333, 0.6667, 0.4298], ["N", 0.3333, 0.1667, 0.4298], ["N", 0.5, 0.5, 0.4298], ["N", 0.6667, 0.8333, 0.4298], ["N", 0.5, 0.0, 0.4298], ["N", 0.6667, 0.3333, 0.4298], ["N", 0.8333, 0.6667, 0.4298], ["N", 0.8333, 0.1667, 0.4298], ["Ga", 0.0, 0.5, 0.387], ["Ga", 0.1667, 0.8333, 0.387], ["Ga", 0.0, 0.0, 0.387], ["Ga", 0.1667, 0.3333, 0.387], ["Ga", 0.3333, 0.6667, 0.387], ["Ga", 0.3333, 0.1667, 0.387], ["Ga", 0.5, 0.5, 0.387], ["Ga", 0.6667, 0.8333, 0.387], ["Ga", 0.5, 0.0, 0.387], ["Ga", 0.6667, 0.3333, 0.387], ["Ga", 0.8333, 0.6667, 0.387], ["Ga", 0.8333, 0.1667, 0.387], ["N", 0.1667, 0.6667, 0.3729], ["N", 0.3333, 1.0, 0.3729], ["N", 0.1667, 0.1667, 0.3729], ["N", 0.3333, 0.5, 0.3729], ["N", 0.5, 0.8333, 0.3729], ["N", 0.5, 0.3333, 0.3729], ["N", 0.6667, 0.6667, 0.3729], ["N", 0.8333, 1.0, 0.3729], ["N", 0.6667, 0.1667, 0.3729], ["N", 0.8333, 0.5, 0.3729], ["N", 0.0, 0.8333, 0.3729], ["N", 1.0, 0.3333, 0.3729], ["H", 0.3333, 1.0, 0.3506], ["H", 0.1667, 0.1667, 0.3506], ["H", 0.3333, 0.5, 0.3506], ["H", 0.5, 0.8333, 0.3506], ["H", 0.6667, 0.6667, 0.3506], ["H", 0.6667, 0.1667, 0.3506], ["H", 0.8333, 0.5, 0.3506], ["H", 0.0, 0.8333, 0.3506], ["H", 1.0, 0.3333, 0.3506], ["Ga", 0.0126, 0.5086, 0.9985], ["Ga", 0.1711, 0.8367, 1.0], ["Ga", 0.9998, 0.9981, 0.9993], ["Ga", 0.1604, 0.3285, 0.0004], ["Ga", 0.3025, 0.6446, 0.9971], ["Ga", 0.3338, 0.1624, 0.0], ["Ga", 0.5021, 0.5043, 0.998], ["Ga", 0.6624, 0.8255, 0.9981], ["Ga", 0.499, 0.9937, 0.9997], ["Ga", 0.6677, 0.3319, 0.0063], ["Ga", 0.8362, 0.6685, 0.001], ["Ga", 0.8324, 0.1625, 0.0011], ["N", 0.165, 0.6744, 0.0168], ["N", 0.3378, 0.9998, 0.0143], ["N", 0.1668, 0.164, 0.0142], ["N", 0.3297, 0.4952, 0.0127], ["N", 0.4898, 0.82, 0.0112], ["N", 0.5004, 0.3341, 0.0132], ["N", 0.669, 0.6664, 0.0145], ["N", 0.8307, 0.9941, 0.0135], ["N", 0.6642, 0.1626, 0.0143], ["N", 0.8379, 0.4993, 0.0125], ["N", 0.0033, 0.8346, 0.0141], ["N", 0.9957, 0.3326, 0.0144], ["Ga", 0.1675, 0.6682, 0.0579], ["Ga", 0.3336, 0.9994, 0.0569], ["Ga", 0.1662, 0.1662, 0.0567], ["Ga", 0.3329, 0.5, 0.056], ["Ga", 0.498, 0.8302, 0.0554], ["Ga", 0.4982, 0.3337, 0.057], ["Ga", 0.6668, 0.6672, 0.0567], ["Ga", 0.8331, 0.9983, 0.0565], ["Ga", 0.6662, 0.1645, 0.0577], ["Ga", 0.8364, 0.5017, 0.057], ["Ga", 0.0015, 0.8343, 0.0568], ["Ga", 0.9998, 0.3337, 0.0568], ["N", 0.0, 0.5, 0.0709], ["N", 0.1667, 0.8333, 0.0709], ["N", 0.0, 0.0, 0.0709], ["N", 0.1667, 0.3333, 0.0709], ["N", 0.3333, 0.6667, 0.0709], ["N", 0.3333, 0.1667, 0.0709], ["N", 0.5, 0.5, 0.0709], ["N", 0.6667, 0.8333, 0.0709], ["N", 0.5, 0.0, 0.0709], ["N", 0.6667, 0.3333, 0.0709], ["N", 0.8333, 0.6667, 0.0709], ["N", 0.8333, 0.1667, 0.0709], ["Ga", 0.0, 0.5, 0.1138], ["Ga", 0.1667, 0.8333, 0.1138], ["Ga", 0.0, 0.0, 0.1138], ["Ga", 0.1667, 0.3333, 0.1138], ["Ga", 0.3333, 0.6667, 0.1138], ["Ga", 0.3333, 0.1667, 0.1138], ["Ga", 0.5, 0.5, 0.1138], ["Ga", 0.6667, 0.8333, 0.1138], ["Ga", 0.5, 0.0, 0.1138], ["Ga", 0.6667, 0.3333, 0.1138], ["Ga", 0.8333, 0.6667, 0.1138], ["Ga", 0.8333, 0.1667, 0.1138], ["N", 0.1667, 0.6667, 0.1278], ["N", 0.3333, 1.0, 0.1278], ["N", 0.1667, 0.1667, 0.1278], ["N", 0.3333, 0.5, 0.1278], ["N", 0.5, 0.8333, 0.1278], ["N", 0.5, 0.3333, 0.1278], ["N", 0.6667, 0.6667, 0.1278], ["N", 0.8333, 1.0, 0.1278], ["N", 0.6667, 0.1667, 0.1278], ["N", 0.8333, 0.5, 0.1278], ["N", 0.0, 0.8333, 0.1278], ["N", 1.0, 0.3333, 0.1278], ["Ga", 0.1667, 0.6667, 0.1706], ["Ga", 0.3333, 1.0, 0.1706], ["Ga", 0.1667, 0.1667, 0.1706], ["Ga", 0.3333, 0.5, 0.1706], ["Ga", 0.5, 0.8333, 0.1706], ["Ga", 0.5, 0.3333, 0.1706], ["Ga", 0.6667, 0.6667, 0.1706], ["Ga", 0.8333, 1.0, 0.1706], ["Ga", 0.6667, 0.1667, 0.1706], ["Ga", 0.8333, 0.5, 0.1706], ["Ga", 0.0, 0.8333, 0.1706], ["Ga", 1.0, 0.3333, 0.1706], ["N", 0.0, 0.5, 0.1847], ["N", 0.1667, 0.8333, 0.1847], ["N", 0.0, 0.0, 0.1847], ["N", 0.1667, 0.3333, 0.1847], ["N", 0.3333, 0.6667, 0.1847], ["N", 0.3333, 0.1667, 0.1847], ["N", 0.5, 0.5, 0.1847], ["N", 0.6667, 0.8333, 0.1847], ["N", 0.5, 0.0, 0.1847], ["N", 0.6667, 0.3333, 0.1847], ["N", 0.8333, 0.6667, 0.1847], ["N", 0.8333, 0.1667, 0.1847], ["Ga", 0.0, 0.5, 0.2275], ["Ga", 0.1667, 0.8333, 0.2275], ["Ga", 0.0, 0.0, 0.2275], ["Ga", 0.1667, 0.3333, 0.2275], ["Ga", 0.3333, 0.6667, 0.2275], ["Ga", 0.3333, 0.1667, 0.2275], ["Ga", 0.5, 0.5, 0.2275], ["Ga", 0.6667, 0.8333, 0.2275], ["Ga", 0.5, 0.0, 0.2275], ["Ga", 0.6667, 0.3333, 0.2275], ["Ga", 0.8333, 0.6667, 0.2275], ["Ga", 0.8333, 0.1667, 0.2275], ["N", 0.1667, 0.6667, 0.2415], ["N", 0.3333, 1.0, 0.2415], ["N", 0.1667, 0.1667, 0.2415], ["N", 0.3333, 0.5, 0.2415], ["N", 0.5, 0.8333, 0.2415], ["N", 0.5, 0.3333, 0.2415], ["N", 0.6667, 0.6667, 0.2415], ["N", 0.8333, 1.0, 0.2415], ["N", 0.6667, 0.1667, 0.2415], ["N", 0.8333, 0.5, 0.2415], ["N", 0.0, 0.8333, 0.2415], ["N", 1.0, 0.3333, 0.2415], ["H", 0.3333, 1.0, 0.2639], ["H", 0.1667, 0.1667, 0.2639], ["H", 0.3333, 0.5, 0.2639], ["H", 0.5, 0.8333, 0.2639], ["H", 0.6667, 0.6667, 0.2639], ["H", 0.6667, 0.1667, 0.2639], ["H", 0.8333, 0.5, 0.2639], ["H", 0.0, 0.8333, 0.2639], ["H", 1.0, 0.3333, 0.2639], ["Hf", 0.9974, 0.831, 0.6812], ["O", 0.9577, 0.0699, 0.8568], ["O", 0.2297, 0.2415, 0.9098], ["O", 0.308, 0.4964, 0.7615], ["Hf", 0.1793, 0.9834, 0.7953], ["O", 0.9175, 0.1778, 0.908], ["O", 0.1704, 0.8226, 0.819], ["O", 0.8192, 0.147, 0.9611], ["O", 0.0717, 0.7156, 0.9069], ["O", 0.6869, 0.9144, 0.8531], ["Hf", 0.9808, 0.3253, 0.9365], ["Ga", 0.3461, 0.4962, 0.6739], ["N", 0.99, 0.9731, 0.8039], ["N", 0.4645, 0.436, 0.8153], ["Hf", 0.01, 0.8311, 0.9336], ["O", 0.9891, 0.3402, 0.8584], ["Ga", 0.8246, 0.3201, 0.6706], ["O", 0.3287, 0.293, 0.7006], ["Ga", 0.6849, 0.3734, 0.7314], ["O", 0.3214, 0.1384, 0.9603], ["O", 0.2907, 0.6184, 0.6543], ["O", 0.8249, 0.6468, 0.7942], ["O", 0.1847, 0.9793, 0.9073], ["Ga", 0.758, 0.2782, 0.7959], ["O", 0.5036, 0.3452, 0.8683], ["Ga", 0.8572, 0.3929, 0.85], ["N", 0.6605, 0.1082, 0.7712], ["O", 0.9339, 0.14, 0.7041], ["O", 0.2626, 0.359, 0.8598], ["O", 0.5182, 0.0018, 0.9587], ["Hf", 0.8159, 0.1527, 0.7352], ["O", 0.1437, 0.0199, 0.7006], ["Ga", 0.7998, 0.6497, 0.8815], ["O", 0.6666, 0.3154, 0.6529], ["Hf", 0.6794, 0.3519, 0.9048], ["Hf", 0.2834, 0.7279, 0.8081], ["O", 0.6506, 0.9916, 0.7074], ["O", 0.1846, 0.3301, 0.6571], ["O", 0.3541, 0.7854, 0.9193], ["Ga", 0.1264, 0.4753, 0.7501], ["O", 0.8048, 0.4201, 0.7621], ["O", 0.8197, 0.1621, 0.6535], ["O", 0.3215, 0.1692, 0.6511], ["Ga", 0.6858, 0.6601, 0.9403], ["O", 0.6454, 0.4663, 0.7029], ["O", 0.6699, 0.8109, 0.6546], ["Hf", 0.1623, 0.8375, 0.8681], ["O", 0.9606, 0.7981, 0.8593], ["O", 0.6569, 0.6943, 0.7512], ["O", 0.9972, 0.01, 0.6551], ["Ga", 0.0334, 0.1454, 0.7772], ["O", 0.4831, 0.1801, 0.914], ["Ga", 0.3058, 0.4314, 0.7997], ["O", 0.5288, 0.5338, 0.9596], ["O", 0.2232, 0.6931, 0.8596], ["Hf", 0.362, 0.9764, 0.9301], ["O", 0.8531, 0.6874, 0.9609], ["Hf", 0.8514, 0.8773, 0.8383], ["Hf", 0.8493, 0.8278, 0.7692], ["Ga", 0.471, 0.9678, 0.6927], ["O", 0.9172, 0.4432, 0.8119], ["O", 0.6748, 0.8322, 0.9569], ["O", 0.3141, 0.8076, 0.7088], ["O", 0.6642, 0.5277, 0.9103], ["Hf", 0.4658, 0.8305, 0.8777], ["O", 0.8329, 0.5048, 0.8751], ["Ga", 0.4484, 0.2523, 0.8271], ["O", 0.1943, 0.1418, 0.7634], ["O", 0.4018, 0.1034, 0.8015], ["O", 0.2552, 0.546, 0.8201], ["O", 0.8333, 0.6814, 0.6562], ["Ga", 0.6642, 0.5232, 0.8137], ["O", 0.4502, 0.7983, 0.7779], ["Ga", 0.1814, 0.1686, 0.9458], ["O", 0.6829, 0.6349, 0.8489], ["Hf", 0.8073, 0.1185, 0.8716], ["O", 0.0391, 0.8355, 0.7618], ["O", 0.8211, 0.3675, 0.9329], ["O", 0.1345, 0.7985, 0.6549], ["Hf", 0.1861, 0.4884, 0.8663], ["O", 0.455, 0.8706, 0.8323], ["O", 0.0401, 0.7131, 0.7082], ["Ga", 0.1719, 0.6454, 0.93], ["O", 0.1265, 0.4819, 0.908], ["Ga", 0.6764, 0.9912, 0.9422], ["O", 0.1868, 0.8452, 0.9583], ["O", 0.4959, 0.9605, 0.6543], ["Ga", 0.491, 0.1017, 0.7678], ["N", 0.1299, 0.6375, 0.7688], ["O", 0.6335, 0.9778, 0.9027], ["O", 0.1373, 0.2696, 0.8069], ["Ga", 0.4745, 0.4997, 0.8574], ["O", 0.3046, 0.9724, 0.7539], ["N", 0.5028, 0.4857, 0.6551], ["Hf", 0.6498, 0.6468, 0.684], ["O", 0.7658, 0.1439, 0.8235], ["O", 0.5081, 0.2608, 0.7487], ["Ga", 0.1339, 0.1834, 0.8422], ["Ga", 0.1694, 0.1647, 0.6728], ["O", 0.7168, 0.2414, 0.8729], ["O", 0.0271, 0.9949, 0.9582], ["Ga", 0.9429, 0.5759, 0.783], ["Hf", 0.3049, 0.1423, 0.7285], ["O", 0.4252, 0.6265, 0.8735], ["O", 0.9805, 0.4825, 0.6571], ["N", 0.4684, 0.624, 0.7027], ["N", 0.1325, 0.543, 0.9654], ["O", 0.6498, 0.3438, 0.818], ["Hf", 0.1595, 0.6459, 0.6819], ["O", 0.1194, 0.2818, 0.9614], ["O", 0.7158, 0.8294, 0.8024], ["O", 0.3693, 0.9558, 0.8814], ["O", 0.826, 0.8323, 0.7004], ["O", 0.8654, 0.0148, 0.7572], ["Hf", 0.475, 0.6722, 0.7448], ["Hf", 0.6284, 0.9495, 0.8074], ["Hf", 0.7959, 0.9915, 0.6788], ["O", 0.7788, 0.2934, 0.7099], ["O", 0.8334, 0.7865, 0.9107], ["O", 0.1397, 0.5071, 0.7107], ["N", 0.2486, 0.0993, 0.8439], ["Hf", 0.3294, 0.1775, 0.8866], ["Ga", 0.1678, 0.7863, 0.7405], ["O", 0.4521, 0.1257, 0.6997], ["Hf", 0.498, 0.3067, 0.6742], ["O", 0.9967, 0.2896, 0.7588]]}, "structure_after_r2scan": {"lattice_angstrom": [[9.567, 5.524, 0.0], [-9.567, 5.524, 0.0], [0.0, 0.0, 45.66]], "sites_fractional": [["Ga", 0.001, 0.5006, 0.6162], ["Ga", 0.1666, 0.8312, 0.6149], ["Ga", 0.9983, 0.0, 0.6133], ["Ga", 0.169, 0.3343, 0.6151], ["Ga", 0.3324, 0.6629, 0.6145], ["Ga", 0.3317, 0.1638, 0.6111], ["Ga", 0.5032, 0.4979, 0.6139], ["Ga", 0.6628, 0.8269, 0.615], ["Ga", 0.4987, 0.9955, 0.6158], ["Ga", 0.6682, 0.3306, 0.612], ["Ga", 0.8332, 0.6669, 0.6159], ["Ga", 0.8312, 0.1653, 0.6133], ["N", 0.1657, 0.6644, 0.6009], ["N", 0.3324, 0.9958, 0.6004], ["N", 0.1639, 0.1665, 0.5998], ["N", 0.3345, 0.4978, 0.6002], ["N", 0.4984, 0.8285, 0.6007], ["N", 0.5016, 0.3305, 0.5991], ["N", 0.6688, 0.6656, 0.6], ["N", 0.8301, 0.9974, 0.6008], ["N", 0.6643, 0.1621, 0.5997], ["N", 0.8356, 0.5013, 0.6011], ["N", 0.0004, 0.8336, 0.6008], ["N", 0.0012, 0.3339, 0.6014], ["Ga", 0.1665, 0.6662, 0.558], ["Ga", 0.3334, 0.9986, 0.5577], ["Ga", 0.1659, 0.1671, 0.5572], ["Ga", 0.3335, 0.4999, 0.5578], ["Ga", 0.4998, 0.8326, 0.5581], ["Ga", 0.5006, 0.3337, 0.5569], ["Ga", 0.6673, 0.6668, 0.5578], ["Ga", 0.8324, 0.9992, 0.5578], ["Ga", 0.6657, 0.1653, 0.5574], ["Ga", 0.8344, 0.5012, 0.558], ["Ga", 1.0, 0.833, 0.558], ["Ga", 0.0007, 0.3341, 0.5582], ["N", 0.0, 0.5, 0.5436], ["N", 0.1667, 0.8333, 0.5436], ["N", 0.0, 0.0, 0.5436], ["N", 0.1667, 0.3333, 0.5436], ["N", 0.3333, 0.6667, 0.5436], ["N", 0.3333, 0.1667, 0.5436], ["N", 0.5, 0.5, 0.5436], ["N", 0.6667, 0.8333, 0.5436], ["N", 0.5, 0.0, 0.5436], ["N", 0.6667, 0.3333, 0.5436], ["N", 0.8333, 0.6667, 0.5436], ["N", 0.8333, 0.1667, 0.5436], ["Ga", 0.0, 0.5, 0.5007], ["Ga", 0.1667, 0.8333, 0.5007], ["Ga", 0.0, 0.0, 0.5007], ["Ga", 0.1667, 0.3333, 0.5007], ["Ga", 0.3333, 0.6667, 0.5007], ["Ga", 0.3333, 0.1667, 0.5007], ["Ga", 0.5, 0.5, 0.5007], ["Ga", 0.6667, 0.8333, 0.5007], ["Ga", 0.5, 0.0, 0.5007], ["Ga", 0.6667, 0.3333, 0.5007], ["Ga", 0.8333, 0.6667, 0.5007], ["Ga", 0.8333, 0.1667, 0.5007], ["N", 0.1667, 0.6667, 0.4867], ["N", 0.3333, 1.0, 0.4867], ["N", 0.1667, 0.1667, 0.4867], ["N", 0.3333, 0.5, 0.4867], ["N", 0.5, 0.8333, 0.4867], ["N", 0.5, 0.3333, 0.4867], ["N", 0.6667, 0.6667, 0.4867], ["N", 0.8333, 1.0, 0.4867], ["N", 0.6667, 0.1667, 0.4867], ["N", 0.8333, 0.5, 0.4867], ["N", 0.0, 0.8333, 0.4867], ["N", 1.0, 0.3333, 0.4867], ["Ga", 0.1667, 0.6667, 0.4438], ["Ga", 0.3333, 1.0, 0.4438], ["Ga", 0.1667, 0.1667, 0.4438], ["Ga", 0.3333, 0.5, 0.4438], ["Ga", 0.5, 0.8333, 0.4438], ["Ga", 0.5, 0.3333, 0.4438], ["Ga", 0.6667, 0.6667, 0.4438], ["Ga", 0.8333, 1.0, 0.4438], ["Ga", 0.6667, 0.1667, 0.4438], ["Ga", 0.8333, 0.5, 0.4438], ["Ga", 0.0, 0.8333, 0.4438], ["Ga", 1.0, 0.3333, 0.4438], ["N", 0.0, 0.5, 0.4298], ["N", 0.1667, 0.8333, 0.4298], ["N", 0.0, 0.0, 0.4298], ["N", 0.1667, 0.3333, 0.4298], ["N", 0.3333, 0.6667, 0.4298], ["N", 0.3333, 0.1667, 0.4298], ["N", 0.5, 0.5, 0.4298], ["N", 0.6667, 0.8333, 0.4298], ["N", 0.5, 0.0, 0.4298], ["N", 0.6667, 0.3333, 0.4298], ["N", 0.8333, 0.6667, 0.4298], ["N", 0.8333, 0.1667, 0.4298], ["Ga", 0.0, 0.5, 0.387], ["Ga", 0.1667, 0.8333, 0.387], ["Ga", 0.0, 0.0, 0.387], ["Ga", 0.1667, 0.3333, 0.387], ["Ga", 0.3333, 0.6667, 0.387], ["Ga", 0.3333, 0.1667, 0.387], ["Ga", 0.5, 0.5, 0.387], ["Ga", 0.6667, 0.8333, 0.387], ["Ga", 0.5, 0.0, 0.387], ["Ga", 0.6667, 0.3333, 0.387], ["Ga", 0.8333, 0.6667, 0.387], ["Ga", 0.8333, 0.1667, 0.387], ["N", 0.1667, 0.6667, 0.3729], ["N", 0.3333, 1.0, 0.3729], ["N", 0.1667, 0.1667, 0.3729], ["N", 0.3333, 0.5, 0.3729], ["N", 0.5, 0.8333, 0.3729], ["N", 0.5, 0.3333, 0.3729], ["N", 0.6667, 0.6667, 0.3729], ["N", 0.8333, 1.0, 0.3729], ["N", 0.6667, 0.1667, 0.3729], ["N", 0.8333, 0.5, 0.3729], ["N", 0.0, 0.8333, 0.3729], ["N", 1.0, 0.3333, 0.3729], ["H", 0.3333, 1.0, 0.3506], ["H", 0.1667, 0.1667, 0.3506], ["H", 0.3333, 0.5, 0.3506], ["H", 0.5, 0.8333, 0.3506], ["H", 0.6667, 0.6667, 0.3506], ["H", 0.6667, 0.1667, 0.3506], ["H", 0.8333, 0.5, 0.3506], ["H", 0.0, 0.8333, 0.3506], ["H", 1.0, 0.3333, 0.3506], ["Ga", 0.0152, 0.514, 0.9989], ["Ga", 0.1711, 0.8394, 0.0002], ["Ga", 0.0012, 0.0024, 0.9995], ["Ga", 0.1622, 0.332, 0.0003], ["Ga", 0.3035, 0.6483, 0.9966], ["Ga", 0.3344, 0.1658, 0.0003], ["Ga", 0.5028, 0.5093, 0.9983], ["Ga", 0.6632, 0.8302, 0.9984], ["Ga", 0.4995, 0.9974, 0.0005], ["Ga", 0.6692, 0.3351, 0.0058], ["Ga", 0.8366, 0.6726, 0.0011], ["Ga", 0.834, 0.1669, 0.0013], ["N", 0.1672, 0.6784, 0.0172], ["N", 0.338, 0.0031, 0.0146], ["N", 0.168, 0.1677, 0.0144], ["N", 0.3301, 0.4988, 0.0129], ["N", 0.4904, 0.8234, 0.0114], ["N", 0.5018, 0.3379, 0.0129], ["N", 0.6701, 0.6708, 0.0147], ["N", 0.8321, 0.9982, 0.0137], ["N", 0.6657, 0.1663, 0.0147], ["N", 0.8389, 0.5031, 0.0126], ["N", 0.0042, 0.8385, 0.0142], ["N", 0.9979, 0.3368, 0.0143], ["Ga", 0.1678, 0.6687, 0.058], ["Ga", 0.3334, 0.9996, 0.0569], ["Ga", 0.1663, 0.1667, 0.0567], ["Ga", 0.3328, 0.5006, 0.0559], ["Ga", 0.4976, 0.8302, 0.0553], ["Ga", 0.4985, 0.3342, 0.0568], ["Ga", 0.667, 0.6678, 0.0568], ["Ga", 0.8332, 0.9987, 0.0565], ["Ga", 0.6664, 0.1652, 0.0577], ["Ga", 0.8365, 0.5022, 0.0569], ["Ga", 0.0016, 0.8347, 0.0567], ["Ga", 0.0001, 0.3342, 0.0567], ["N", 0.0, 0.5, 0.0709], ["N", 0.1667, 0.8333, 0.0709], ["N", 0.0, 0.0, 0.0709], ["N", 0.1667, 0.3333, 0.0709], ["N", 0.3333, 0.6667, 0.0709], ["N", 0.3333, 0.1667, 0.0709], ["N", 0.5, 0.5, 0.0709], ["N", 0.6667, 0.8333, 0.0709], ["N", 0.5, 0.0, 0.0709], ["N", 0.6667, 0.3333, 0.0709], ["N", 0.8333, 0.6667, 0.0709], ["N", 0.8333, 0.1667, 0.0709], ["Ga", 0.0, 0.5, 0.1138], ["Ga", 0.1667, 0.8333, 0.1138], ["Ga", 0.0, 0.0, 0.1138], ["Ga", 0.1667, 0.3333, 0.1138], ["Ga", 0.3333, 0.6667, 0.1138], ["Ga", 0.3333, 0.1667, 0.1138], ["Ga", 0.5, 0.5, 0.1138], ["Ga", 0.6667, 0.8333, 0.1138], ["Ga", 0.5, 0.0, 0.1138], ["Ga", 0.6667, 0.3333, 0.1138], ["Ga", 0.8333, 0.6667, 0.1138], ["Ga", 0.8333, 0.1667, 0.1138], ["N", 0.1667, 0.6667, 0.1278], ["N", 0.3333, 1.0, 0.1278], ["N", 0.1667, 0.1667, 0.1278], ["N", 0.3333, 0.5, 0.1278], ["N", 0.5, 0.8333, 0.1278], ["N", 0.5, 0.3333, 0.1278], ["N", 0.6667, 0.6667, 0.1278], ["N", 0.8333, 1.0, 0.1278], ["N", 0.6667, 0.1667, 0.1278], ["N", 0.8333, 0.5, 0.1278], ["N", 0.0, 0.8333, 0.1278], ["N", 1.0, 0.3333, 0.1278], ["Ga", 0.1667, 0.6667, 0.1706], ["Ga", 0.3333, 1.0, 0.1706], ["Ga", 0.1667, 0.1667, 0.1706], ["Ga", 0.3333, 0.5, 0.1706], ["Ga", 0.5, 0.8333, 0.1706], ["Ga", 0.5, 0.3333, 0.1706], ["Ga", 0.6667, 0.6667, 0.1706], ["Ga", 0.8333, 1.0, 0.1706], ["Ga", 0.6667, 0.1667, 0.1706], ["Ga", 0.8333, 0.5, 0.1706], ["Ga", 0.0, 0.8333, 0.1706], ["Ga", 1.0, 0.3333, 0.1706], ["N", 0.0, 0.5, 0.1847], ["N", 0.1667, 0.8333, 0.1847], ["N", 0.0, 0.0, 0.1847], ["N", 0.1667, 0.3333, 0.1847], ["N", 0.3333, 0.6667, 0.1847], ["N", 0.3333, 0.1667, 0.1847], ["N", 0.5, 0.5, 0.1847], ["N", 0.6667, 0.8333, 0.1847], ["N", 0.5, 0.0, 0.1847], ["N", 0.6667, 0.3333, 0.1847], ["N", 0.8333, 0.6667, 0.1847], ["N", 0.8333, 0.1667, 0.1847], ["Ga", 0.0, 0.5, 0.2275], ["Ga", 0.1667, 0.8333, 0.2275], ["Ga", 0.0, 0.0, 0.2275], ["Ga", 0.1667, 0.3333, 0.2275], ["Ga", 0.3333, 0.6667, 0.2275], ["Ga", 0.3333, 0.1667, 0.2275], ["Ga", 0.5, 0.5, 0.2275], ["Ga", 0.6667, 0.8333, 0.2275], ["Ga", 0.5, 0.0, 0.2275], ["Ga", 0.6667, 0.3333, 0.2275], ["Ga", 0.8333, 0.6667, 0.2275], ["Ga", 0.8333, 0.1667, 0.2275], ["N", 0.1667, 0.6667, 0.2415], ["N", 0.3333, 1.0, 0.2415], ["N", 0.1667, 0.1667, 0.2415], ["N", 0.3333, 0.5, 0.2415], ["N", 0.5, 0.8333, 0.2415], ["N", 0.5, 0.3333, 0.2415], ["N", 0.6667, 0.6667, 0.2415], ["N", 0.8333, 1.0, 0.2415], ["N", 0.6667, 0.1667, 0.2415], ["N", 0.8333, 0.5, 0.2415], ["N", 0.0, 0.8333, 0.2415], ["N", 1.0, 0.3333, 0.2415], ["H", 0.3333, 1.0, 0.2639], ["H", 0.1667, 0.1667, 0.2639], ["H", 0.3333, 0.5, 0.2639], ["H", 0.5, 0.8333, 0.2639], ["H", 0.6667, 0.6667, 0.2639], ["H", 0.6667, 0.1667, 0.2639], ["H", 0.8333, 0.5, 0.2639], ["H", 0.0, 0.8333, 0.2639], ["H", 1.0, 0.3333, 0.2639], ["Hf", 0.0044, 0.8407, 0.6807], ["O", 0.9612, 0.0937, 0.8575], ["O", 0.2443, 0.2544, 0.9096], ["O", 0.3104, 0.5349, 0.7618], ["Hf", 0.1747, 0.0037, 0.7969], ["O", 0.9238, 0.1984, 0.9081], ["O", 0.1679, 0.8436, 0.8202], ["O", 0.8226, 0.1585, 0.9613], ["O", 0.0703, 0.7289, 0.9072], ["O", 0.6883, 0.9353, 0.8543], ["Hf", 0.987, 0.3418, 0.9371], ["Ga", 0.3509, 0.4948, 0.6733], ["N", 0.9864, 0.9941, 0.805], ["N", 0.4611, 0.4551, 0.8161], ["Hf", 0.0079, 0.8415, 0.9338], ["O", 0.9896, 0.3623, 0.8588], ["Ga", 0.8336, 0.3305, 0.671], ["O", 0.3339, 0.3021, 0.6999], ["Ga", 0.6834, 0.3795, 0.7317], ["O", 0.3192, 0.1397, 0.9606], ["O", 0.2969, 0.6226, 0.6544], ["O", 0.8126, 0.6614, 0.7933], ["O", 0.1814, 0.9925, 0.909], ["Ga", 0.7525, 0.294, 0.7962], ["O", 0.5027, 0.3626, 0.8686], ["Ga", 0.8539, 0.4101, 0.8506], ["N", 0.6606, 0.1255, 0.7714], ["O", 0.9406, 0.1526, 0.7052], ["O", 0.2625, 0.3852, 0.8614], ["O", 0.5189, 0.0119, 0.9599], ["Hf", 0.8215, 0.1692, 0.7359], ["O", 0.1488, 0.0297, 0.7004], ["Ga", 0.7976, 0.666, 0.8818], ["O", 0.6728, 0.3213, 0.6531], ["Hf", 0.6862, 0.3711, 0.9067], ["Hf", 0.2839, 0.7524, 0.8094], ["O", 0.6604, 0.0028, 0.7078], ["O", 0.1881, 0.333, 0.6564], ["O", 0.3545, 0.8046, 0.9195], ["Ga", 0.1233, 0.4962, 0.7522], ["O", 0.8025, 0.4347, 0.7625], ["O", 0.8247, 0.1685, 0.6542], ["O", 0.3295, 0.176, 0.651], ["Ga", 0.6848, 0.6739, 0.9407], ["O", 0.6492, 0.4749, 0.7031], ["O", 0.6762, 0.8219, 0.6553], ["Hf", 0.1597, 0.8556, 0.8691], ["O", 0.9593, 0.8169, 0.8602], ["O", 0.6451, 0.7523, 0.7493], ["O", 0.003, 0.0155, 0.655], ["Ga", 0.0356, 0.166, 0.7789], ["O", 0.4939, 0.1991, 0.9162], ["Ga", 0.31, 0.4608, 0.7991], ["O", 0.527, 0.5484, 0.9602], ["O", 0.2272, 0.7177, 0.8606], ["Hf", 0.3647, 0.9952, 0.9317], ["O", 0.8513, 0.6976, 0.9612], ["Hf", 0.8525, 0.9003, 0.8395], ["Hf", 0.8343, 0.8445, 0.7696], ["Ga", 0.4861, 0.9822, 0.6928], ["O", 0.9111, 0.4607, 0.8128], ["O", 0.6757, 0.8436, 0.9574], ["O", 0.3565, 0.8084, 0.7104], ["O", 0.6646, 0.5428, 0.9113], ["Hf", 0.4681, 0.8511, 0.8781], ["O", 0.8353, 0.524, 0.8762], ["Ga", 0.4439, 0.2702, 0.8261], ["O", 0.1922, 0.1571, 0.7632], ["O", 0.3975, 0.1193, 0.8008], ["O", 0.2573, 0.5701, 0.8209], ["O", 0.8405, 0.6893, 0.6562], ["Ga", 0.6593, 0.5406, 0.8149], ["O", 0.4451, 0.8313, 0.7798], ["Ga", 0.1827, 0.1757, 0.9446], ["O", 0.6804, 0.651, 0.8499], ["Hf", 0.8095, 0.1396, 0.872], ["O", 0.0268, 0.8523, 0.7631], ["O", 0.8264, 0.3857, 0.9351], ["O", 0.1435, 0.8065, 0.6552], ["Hf", 0.1851, 0.5117, 0.8667], ["O", 0.4562, 0.8945, 0.834], ["O", 0.064, 0.7382, 0.7087], ["Ga", 0.1742, 0.6639, 0.931], ["O", 0.1274, 0.5006, 0.9087], ["Ga", 0.6777, 0.004, 0.9428], ["O", 0.1837, 0.8481, 0.9589], ["O", 0.4928, 0.9657, 0.6542], ["Ga", 0.4854, 0.106, 0.7677], ["N", 0.1212, 0.6535, 0.7712], ["O", 0.6351, 0.9976, 0.9038], ["O", 0.1463, 0.293, 0.8074], ["Ga", 0.4698, 0.5159, 0.8584], ["O", 0.2978, 0.9807, 0.7531], ["N", 0.5109, 0.4915, 0.6547], ["Hf", 0.6523, 0.6544, 0.6845], ["O", 0.7621, 0.1632, 0.8242], ["O", 0.5058, 0.2691, 0.7486], ["Ga", 0.1395, 0.2111, 0.8439], ["Ga", 0.1777, 0.1714, 0.6724], ["O", 0.7184, 0.2612, 0.8743], ["O", 0.0288, 0.0055, 0.9588], ["Ga", 0.9333, 0.5906, 0.7842], ["Hf", 0.3047, 0.1546, 0.7293], ["O", 0.4286, 0.6504, 0.8742], ["O", 0.9905, 0.4924, 0.6578], ["N", 0.4677, 0.6175, 0.7025], ["N", 0.1378, 0.5541, 0.9658], ["O", 0.6446, 0.3602, 0.8182], ["Hf", 0.1796, 0.6636, 0.6831], ["O", 0.1249, 0.292, 0.961], ["O", 0.7122, 0.8461, 0.8041], ["O", 0.3686, 0.9836, 0.8826], ["O", 0.834, 0.839, 0.7008], ["O", 0.8678, 0.037, 0.7589], ["Hf", 0.4572, 0.7116, 0.7387], ["Hf", 0.6254, 0.9676, 0.8078], ["Hf", 0.8074, 0.0015, 0.6801], ["O", 0.7833, 0.3061, 0.7101], ["O", 0.8333, 0.8022, 0.9113], ["O", 0.1411, 0.5256, 0.7127], ["N", 0.2483, 0.1205, 0.8437], ["Hf", 0.3423, 0.1876, 0.8864], ["Ga", 0.1454, 0.7986, 0.7451], ["O", 0.4583, 0.1334, 0.7004], ["Hf", 0.5055, 0.313, 0.6746], ["O", 0.9974, 0.3096, 0.7602]]}, "definitions": "The barrier for holes is the channel's valence edge less the insulator's, and that for electrons is the insulator's conduction edge less the channel's. By our own rule, the glass's valence edge passes over one filled level for every 20 anions, which in oxides usually puts it 0.2 to 0.7 eV under the highest, and with nitrogen can put it further. Its conduction edge passes over up to as many empty levels that are spread over fewer than ten atoms.", "run_times": ["r²SCAN and HSE06 on the channel's crystal (4 atoms): 11 s on 16 vCPUs (Intel Xeon).", "melt, quench and vibrations of the glass with PET-MAD, 6 runs (112 atoms): 1,540 to 2,683 s each on 4 vCPUs (AMD EPYC, Intel Xeon).", "r²SCAN relaxation of the glass in the DFT code, 6 runs (112 atoms): 340 to 745 s each on 16 vCPUs (AMD EPYC, Intel Xeon).", "levels of the glass in the DFT code, once with HSE06 and twice with dielectric-dependent PBE0, 6 runs (112 atoms): 468 to 1,020 s each on 16 vCPUs (AMD EPYC).", "melt and quench of the insulator on the channel with PET-MAD, 10 runs (294 atoms): 734 to 3,215 s each on 16 vCPUs (AMD EPYC, Intel Xeon).", "r²SCAN relaxation of the stack in the DFT code, 10 runs (384 atoms): 381 to 881 s each on 16 vCPUs (AMD EPYC, Intel Xeon)."]}